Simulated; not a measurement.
{"formula": "La6SbAs3Se2", "space_group": "C2/m", "property": "plasma frequency and Fermi velocity", "method": {"name": "r²SCAN+rVV10", "program": "The DFT code and BoltzTraP2 26.3.1", "known_error": "In our tests on 28 metals, its plasma frequencies missed the measured ones by 13% in the median and were mostly too high, most of all in the magnets Fe and FeSn, at 1.7 and 2.6 times the measured."}, "notes": ["BoltzTraP2 interpolated the bands from 165 irreducible k-points. The sums over the Fermi surface are at 300 K, without spin–orbit coupling. The plasma frequency is Drude's, unscreened. All electrons are taken to have one mean free path λ, which isn't calculated. Correlations that make electrons heavier are left out."], "values": {"plasma_frequency_eV": 3.39, "rms_fermi_velocity_1e5_m_per_s": 6.53, "resistivity_times_mean_free_path_1e-16_ohm_m2": 28.6, "lowest_plasma_frequency_eV": 3.06, "highest_plasma_frequency_eV": 3.54, "resistivity_times_mean_free_path_along_best_axis_1e-16_ohm_m2": 26.4, "resistivity_times_mean_free_path_along_worst_axis_1e-16_ohm_m2": 34.0}, "structure": {"cell": {"a": 7.588, "b": 13.148, "c": 7.616, "beta": 109.35}, "sites": [["La", "4i", 0.2512, 0, 0.7391], ["La", "8j", 0.2437, 0.3309, 0.7389], ["Sb", "2a", 0, 0, 0], ["As", "2d", 0, 0.5, 0.5], ["As", "4h", 0, 0.1654, 0.5], ["Se", "4g", 0, 0.3332, 0]], "relaxed_in": "r²SCAN+rVV10", "starting_structure": "a calculated one from the Alexandria database"}, "ground_state": {"method": "r²SCAN+rVV10", "program": "dft", "energy_above_hull_meV_per_atom": 8, "magnetic_order": "none"}, "notes_on_the_results": {"notes": ["The plasma frequency is 3.54 eV along b, 3.53 at 8° from [10−1] and 3.06 at 8° from [101], with a root mean square of 3.39. On their own k-mesh, these sums have 0.31 states per eV and atom at the Fermi level.", "The resistivity times λ is 26.4 × 10⁻¹⁶ Ω m² along b, 26.6 at 10° from [10−1] and 34.0 at 10° from [101], with a harmonic mean of 28.6."]}, "run_times": {"this_property": ["r²SCAN+rVV10 single point with band energies, 3 runs (12 atoms, 135 k-points): from 21 s (bands at 68 k-points) to 43 s (bands at 320 k-points) on 16 vCPUs (AMD EPYC), summing to 88 s.", "BoltzTraP2, band interpolation and Boltzmann transport, 2 runs (12 atoms, 5 bands): 3 s (68 irreducible k-points) and 4 s (165 irreducible k-points) on 4 vCPUs (AMD EPYC).", "Together these used 24 vCPU-minutes."]}}